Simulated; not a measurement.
{"formula": "PbVO3", "space_group": "P4mm", "property": "magnetic ground state among collinear orders", "method": {"name": "r²SCAN+U (U = 1 eV on V)", "program": "dft", "known_error": "On oxides and halides with a U in our tests, it told rightly whether a magnet has a net moment or is an antiferromagnet in 158 of 184, missed measured ordered moments by 0.3 μB on average, and gave an order to 10 of 11 that really have none. Its competing phases and elements may have used one too. Put on one zero, their energies agreed within 0.13 meV per atom in nine of ten, but about one magnetic run in fifty ended in another state."}, "notes": ["The moments are spins alone, and a site's is that within a sphere whose radius is about 0.4 of its atom's shortest bond.", "A label such as O1 counts that element's sites, in the structure's order.", "The values with spin–orbit coupling rest on a further run, with no atom moved and the spins started along c. All the others leave it out.", "The measured crystal that matches it was made under high pressure, and may be only metastable at normal pressure.", "A U can give moments to a compound with one d electron that really has none, as it does the metal SrVO₃, and VO₂, whose ions really pair."], "caution": "Some of these results are doubtful; see the notes after them.", "structure": {"cell": {"a": 3.79, "c": 4.771}, "sites": [["Pb", "1a", 0, 0, 0], ["V", "1b", 0.5, 0.5, 0.4317], ["O", "1b", 0.5, 0.5, 0.7766], ["O", "2c", 0.5, 0, 0.3068]], "relaxed_in": "r²SCAN+U (U = 1 eV on V)", "starting_structure": "a measured one from the Crystallography Open Database"}, "values": {"magnetic_order": "antiferromagnetic", "kind_of_order_is_decided_in_this_method": true, "net_moment_μB_per_formula_unit": 0.0, "site_moments_μB": {"V": [0.71, -0.71], "O1": [0.09, -0.09]}, "with_spin_orbit": {"sizes_of_spin_moments_μB": {"V": 0.71}}, "without_it_on_the_same_k_points": {"sizes_of_spin_moments_μB": {"V": 0.71}}, "list_of_orders": [{"order": "spins opposed in all of the V–V pairs at 3.79 Å and none at 4.80 Å", "energy_meV_per_magnetic_atom": -15.2}, {"order": "the ground state's order (spins opposed in all of the V–V pairs at 3.79 Å and all at 4.80 Å)", "energy_meV_per_magnetic_atom": -15.2}, {"order": "spins opposed in half of the V–V pairs at 3.79 Å and all at 4.80 Å", "energy_meV_per_magnetic_atom": -8.8}, {"order": "spins opposed in half of the V–V pairs at 3.79 Å and none at 4.80 Å", "energy_meV_per_magnetic_atom": -7.3}, {"order": "parallel spins", "energy_meV_per_magnetic_atom": 0}]}, "ground_state": {"method": "r²SCAN+U", "program": "dft", "energy_above_hull_meV_per_atom": 15}, "notes_on_the_results": {"notes": ["By their coarse meshes of k-points, the list's energies can be several meV off.", "Spins are opposed in all of the V–V pairs at 3.79 Å and in all at 4.77 Å. The spins form alternating (111) layers, 2.3 Å apart. The pairs that O bridges at over 140° are V–O–V at 3.79 Å (145°), all opposed.", "This is the lowest state found from seven collinear starts. The list's distances and energies, per V, are from rougher runs with fewer k-points, on the structure relaxed from parallel spins. With the two compared states relaxed and with the full k-points, this state lies 15.5 meV per V below parallel spins. The list leaves out further states, from +2.7 up.", "The electrons with a U may settle in several states, and this is the lowest that a search found in this cell."]}}